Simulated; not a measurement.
{"formula": "Cu2HgGeS4", "space_group": "Pmn2_1", "property": "electronic permittivity and Born charges", "method": {"name": "HSE06 perturbation theory, with the ions held, on the structure from r²SCAN", "program": "dft", "known_error": "In our tests of HSE06 on 19 crystals without moments, the electronic permittivity was typically 2% from the measured one, and at worst 35% too low."}, "notes": ["The structure's stability wasn't tested in HSE06.", "The remaining notes are on the crystal's structure and ground state.", "The ground state's two gaps alone don't show whether spin–orbit coupling has inverted the bands.", "r²SCAN puts Cu's and Ag's filled d levels too high, so such a compound's gap is typically 0.6 to 1.1 eV too narrow, and can close."], "caution": "Some of these results are doubtful; see the notes after them.", "values": {"electronic_permittivity": null, "refractive_index": null, "principal_refractive_indices": null, "birefringence": null, "reflectance_below_the_gap": null, "electronic_polarisability_Å3_per_formula_unit": null, "electronic_permittivity_tensor": null, "born_charges_e": null}, "structure": {"cell": {"a": 7.705, "b": 6.544, "c": 6.315}, "sites": [["Cu", "4b", 0.2494, 0.17, 0], ["Hg", "2a", 0, 0.3448, 0.4949], ["Ge", "2a", 0, 0.6776, 0.0033], ["S", "2a", 0, 0.3433, 0.0911], ["S", "2a", 0, 0.7089, 0.6479], ["S", "4b", 0.2297, 0.8447, 0.1381]], "relaxed_in": "r²SCAN", "starting_structure": "a calculated one from the Materials Project"}, "ground_state": {"method": "r²SCAN", "program": "dft", "energy_above_hull_meV_per_atom": 1, "magnetic_order": "none"}, "notes_on_the_results": {"notes": ["The numbers that follow are only as calculated, and are too unsure to count as results. The response to a field didn't converge with the k-points of our usual mesh, and no finer one was run.", "Electronic permittivity ε∞, with the ions held: 7.14 along a, 7.17 along b and 7.41 along c, with a mean of 7.24. Well below the gap and above the vibrations, the mean gives a refractive index of 2.690, and the birefringence is 0.051.", "Born charges in e, as means over directions: Cu +0.78, Hg +2.60 (principal values +2.24, +2.71 and +2.84), Ge +2.85 (principal values +2.53, +2.99 and +3.05), S1 −1.74 (principal values −2.64, −1.59 and −0.98), S2 −1.73 (principal values −2.63, −1.60 and −0.97), S3 −1.77 (principal values −2.66, −1.53 and −1.12).", "Where the gap without exact exchange is narrow or closed, as it is here, HSE06's electronic permittivity can be far off.", "Spin–orbit coupling may invert the bands, and these values, which leave it out, could then be far off."]}, "run_times": {"this_property": ["HSE06 single point (16 atoms, 36 k-points): 70 s on 16 vCPUs (AMD EPYC).", "HSE06 DFPT permittivity and Born charges with their ground state (16 atoms, 36 k-points): 20 min on 16 vCPUs (AMD EPYC).", "Together these used 5.6 vCPU-hours."]}}